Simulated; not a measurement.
{"formula": "YPdAg", "space_group": "Cmcm", "property": "electric field gradients and quadrupole couplings", "method": {"name": "r²SCAN", "program": "our DFT code", "known_error": "In our tests on 74 crystals, 83 quadrupole couplings of various elements lay typically 10% from the measured ones, and within 25% four times in five, though small ones can be far off."}, "notes": ["The gradients are for atoms at rest. Vzz is the tensor's principal value of largest size. A coupling is the size of eQVzz/h, for the isotope's tabulated quadrupole moment Q (Stone, IAEA, INDC(NDS)-0833, 2021).", "The gradient at Pd is what is left of large parts that cancel. In our repeats of gradients over 0.3 × 10²¹ V/m² that passed our other checks, our DFT code's and VASP's sizes differed by over a quarter at 3 of 36 sites of Pd and 12 of 55 of Pt."], "caution": "Some of these results are doubtful; see the notes after them.", "structure": {"cell": {"a": 4.529, "b": 9.576, "c": 5.651}, "sites": [["Y", "4c", 0, 0.3031, 0.25], ["Pd", "4c", 0, 0.6098, 0.25], ["Ag", "4a", 0, 0, 0]], "relaxed_in": "r²SCAN", "starting_structure": "a calculated one from the Alexandria database"}, "values": {"sites": {"Y": {"Vzz_1e21_V_per_m2": -2.14, "asymmetry": 0.37}, "Pd": {"Vzz_1e21_V_per_m2": -7.25, "asymmetry": 0.07, "Vzz_axis": "along a", "isotope": "105Pd", "quadrupole_coupling_size_MHz": 116, "highest_NQR_line_MHz": 34.7}, "Ag": {"Vzz_1e21_V_per_m2": 10.1, "asymmetry": 0.23}}}, "ground_state": {"method": "r²SCAN", "program": "our DFT code", "energy_above_hull_meV_per_atom": 0, "magnetic_order": "none"}, "notes_on_the_results": {"notes": ["By Löwdin's projections, Pd's d orbitals hold 9.38 electrons, and dxy + dx²−y² − (dxz + dyz)/2 − dz² is −0.01, with z along the axis of Vzz. These counts move charge from anions to cations, so they compare only between sites with like neighbours, and to about 0.03 electron. A positive imbalance makes Vzz more positive, but uneven p orbitals, which aren't counted, often outweigh it.", "At Y and Ag, a coarser mesh of k-points may change the gradient by up to a quarter, or by 0.04 × 10²¹ V/m² where it is small."]}, "run_times": {"this_property": ["Our DFT code, r²SCAN single point with electric field gradients, 2 runs (6 atoms): 11 s (1,620 k-points) and 18 s (3,456 k-points) on 16 vCPUs (AMD EPYC).", "Our DFT code, r²SCAN single point (6 atoms, 756 k-points): 25 s on 4 vCPUs (AMD EPYC).", "Together these used 9.4 vCPU-minutes."]}}